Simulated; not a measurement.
{"material": "Nb₆C₅ on InAlAs₂(110)", "family": "metallic compounds on III–V and II–VI semiconductors", "design": {"semiconductor": "InAlAs2", "face": "(110)", "contact": "Nb6C5"}, "name": "Nb₆C₅ on InAlAs₂(110)", "semiconductor": "InAlAs2", "semiconductor_face": "(110)", "contact": "Nb6C5", "contact_structure": "relaxed from COD 1536531", "contact_space_group": "C2/m", "spin": "none, so any magnetic order is left out", "terminating_element": null, "segregated_element": null, "method": "Periodic cells of alternating semiconductor and contact, each with two interfaces and its own orientation of the contact, which takes the strain. The learned potential PET-MAD chose each cell's endings and arrangement. Our DFT code then relaxed all but the semiconductor's middle in r²SCAN (PAW, 480 eV). A barrier joins r²SCAN's Fermi level to the bulk's HSE06 band edges through the electrostatic potential in that middle, with spin–orbit coupling in the valence edge. It and the interface energy are means of the cell's two interfaces. The interface energy is against the bulk semiconductor and the strained contact, whose strain energy is the learned potential's, at the chemical potentials given, which are in the middle of any range that is left free, and against the pure element for any added atoms. That with no reservoir has each cell at the potentials that favour it least, of those that the two crystals allow with the difference between the two mixed elements held as given. A relaxation has settled once its forces are under 0.12 eV/Å and the next step promises under 0.03 eV, or once they are under 0.35 eV/Å and two steps have gained under 0.03 eV.", "check_against_measurements": {"summary": "This method failed its comparison with measurements on such contacts. Against 47 published barriers of cleanly laid contacts on III–V crystals, nearly all pure metals and two on an antimony-covered face, it was 0.30 eV off (root mean square), and 0.19 eV too low on average. The difference between two contacts on one crystal was 0.22 eV off, which is worse than the 0.17 eV of predicting none, though the difference between two semiconductors under one metal did beat that. These compounds, the ordered alloys and interface energies are unchecked. So these values are this method's, and aren't known to be a real contact's.", "properties": {}}, "notes": ["arsenic's chemical potential is against its layers as r²SCAN relaxed them, which lie much further apart than in grey arsenic", "every interface is clean and at 0 K; the search lets the outer 3 to 4 Å of each crystal mix, which for a reactive metal can take up most or all of the contact, as that may be only 11 Å thick", "the search is short and can miss the lowest arrangement, and the barriers have no image lowering or band bending", "the k-mesh is shifted to leave out the zone's centre, so states at a band's very edge aren't sampled; a negative barrier means that the Fermi level lies in the band, and its size is rough", "VASP supplied the band edges' small steps from the k-mesh to the true extrema, and the spin–orbit shift", "the two mixed elements' chemical potentials differ as the energies of formation of InAs and AlAs do, or as nearly as the contact allows", "InAlAs₂ is an ordered crystal, which stands for the alloy with equal parts"], "electron_barrier_eV": 0.56, "hole_barrier_eV": 0.8, "hse06_band_gap_eV": 1.36, "interface_energy_J_per_m2": 1.58, "interface_energy_with_no_reservoir_J_per_m2": 2.02, "values_are": "means over the cells", "cells_without_a_result": 0, "barrier_standard_error_eV": 0.1, "barrier_standard_error_is": "from the difference between a cell's two interfaces", "chemical_potentials_against_the_elements_eV": {"In": -0.37, "Al": -0.85, "As": -0.37, "Nb": -0.69, "C": -0.83}, "cells": [{"contact_face": "(11-1)", "contact_strains_percent": [3.6, -4.8], "area_angstrom2": 98.1, "formula": "C44Al23As46In21Nb59", "electron_barrier_eV": 0.54, "hole_barrier_eV": 0.82, "interface_energy_J_per_m2": 1.61, "rough_electron_barriers_at_the_semiconductors_upper_and_lower_faces_from_the_field_in_its_middle_eV": [0.74, 0.33], "k_mesh": [4, 2, 1], "largest_force_eV_per_angstrom": 0.116, "relaxation_settled": true, "thickest_mixed_layer_angstrom": 0.4, "contact_atoms": 103, "contact_atoms_over_3.6_angstrom_from_the_semiconductors": 65, "structure_from_the_learned_potential": {"lattice_angstrom": [[4.156, 5.901, 0.0], [-12.467, 5.901, 0.0], [3.364, -1.789, 36.316]], "species": ["Nb", "Nb", "Nb", "Nb", "Nb", "Nb", "C", "C", "C", "C", "C", "C", "Nb", "Nb", "Nb", "Nb", "Nb", "Nb", "C", "C", "Al", "Nb", "Nb", "Nb", "Nb", "Nb", "As", "As", "As", "Al", "Al", "As", "As", "As", "In", "As", "In", "In", "In", "As", "Al", "Al", "Al", "As", "Al", "As", "As", "As", "As", "As", "As", "As", "In", "In", "In", "In", "Al", "As", "Al", "As", "Al", "As", "Al", "As", "As", "As", "As", "As", "In", "In", "In", "In", "Al", "As", "Al", "As", "Al", "As", "Al", "As", "As", "As", "As", "As", "In", "In", "In", "In", "Al", "As", "Al", "As", "Al", "As", "Al", "As", "As", "As", "As", "As", "In", "In", "In", "In", "Al", "Al", "Al", "Al", "As", "As", "As", "As", "In", "As", "As", "Nb", "Nb", "Nb", "Nb", "Nb", "Nb", "C", "C", "C", "C", "C", "C", "Nb", "Nb", "Nb", "Nb", "Nb", "Nb", "C", "C", "C", "C", "C", "C", "Nb", "Nb", "Nb", "Nb", "Nb", "Nb", "C", "C", "C", "Nb", "Nb", "Nb", "Nb", "Nb", "Nb", "C", "C", "C", "C", "C", "C", "Nb", "Nb", "Nb", "Nb", "Nb", "Nb", "C", "C", "C", "C", "C", "C", "Nb", "Nb", "Nb", "Nb", "Nb", "Nb", "C", "C", "C", "Nb", "Nb", "Nb", "Nb", "Nb", "Nb", "C", "C", "C", "C", "C", "C"], "cartesian_positions_angstrom": [[-1.528, 7.325, -15.076], [-0.183, 1.409, -15.026], [-7.103, 7.248, -14.914], [-6.351, 4.369, -14.882], [-0.755, 4.398, -14.89], [-7.767, 10.257, -14.816], [-2.557, 5.468, -14.278], [-1.861, 2.528, -14.257], [2.94, 5.458, -14.206], [-3.244, 8.405, -14.193], [-8.829, 8.348, -14.134], [-8.166, 5.382, -14.104], [-3.573, 3.64, -13.69], [1.868, 3.613, -13.634], [-5.142, 9.44, -13.572], [1.212, 6.521, -13.64], [-9.962, 6.416, -13.569], [-4.208, 6.598, -13.583], [-6.9, 10.504, -12.822], [0.052, 4.662, -12.831], [-1.501, 5.807, -12.556], [-2.072, 8.755, -12.442], [-0.928, 2.794, -12.35], [-8.584, 11.653, -12.227], [-8.121, 8.836, -12.207], [-7.372, 5.332, -12.111], [-5.984, 7.487, -11.792], [-10.956, 7.77, -11.513], [-3.588, 2.09, -11.493], [-4.654, 4.911, -11.322], [1.272, 5.201, -11.272], [-2.927, 6.819, -10.967], [-8.374, 10.544, -9.672], [-8.299, 4.793, -9.564], [-6.153, 9.005, -9.432], [0.083, 4.55, -9.247], [-2.065, 2.948, -9.39], [-10.304, 8.802, -9.147], [-2.248, 8.902, -9.207], [-4.213, 4.395, -8.969], [-8.314, 11.714, -7.347], [-8.261, 5.88, -7.316], [0.007, 5.948, -7.222], [-6.257, 7.349, -7.357], [-4.215, 5.973, -7.168], [-2.029, 1.327, -7.333], [-10.376, 7.135, -7.217], [-2.118, 7.216, -7.23], [-8.311, 4.554, -5.194], [-4.156, 4.554, -5.194], [-8.311, 10.455, -5.194], [0.0, 4.554, -5.194], [-6.233, 8.852, -5.194], [-6.233, 2.951, -5.194], [2.078, 2.951, -5.194], [-2.078, 2.951, -5.194], [-8.311, 5.901, -3.117], [-6.233, 7.249, -3.117], [-4.156, 5.901, -3.117], [-2.078, 7.249, -3.117], [4.156, 5.901, -3.117], [-10.389, 7.249, -3.117], [0.0, 5.901, -3.117], [-2.078, 1.348, -3.117], [-8.311, 4.554, -1.039], [-4.156, 4.554, -1.039], [-8.311, 10.455, -1.039], [0.0, 4.554, -1.039], [-6.233, 8.852, -1.039], [-6.233, 2.951, -1.039], [2.078, 2.951, -1.039], [-2.078, 2.951, -1.039], [-8.311, 5.901, 1.039], [-6.233, 7.249, 1.039], [-4.156, 5.901, 1.039], [-2.078, 7.249, 1.039], [4.156, 5.901, 1.039], [-10.389, 7.249, 1.039], [0.0, 5.901, 1.039], [-2.078, 1.348, 1.039], [-8.311, 4.554, 3.117], [-4.156, 4.554, 3.117], [-8.311, 10.455, 3.117], [0.0, 4.554, 3.117], [-6.233, 8.852, 3.117], [-6.233, 2.951, 3.117], [2.078, 2.951, 3.117], [-2.078, 2.951, 3.117], [-8.311, 5.901, 5.194], [-6.233, 7.249, 5.194], [-4.156, 5.901, 5.194], [-2.078, 7.249, 5.194], [4.156, 5.901, 5.194], [-10.389, 7.249, 5.194], [0.0, 5.901, 5.194], [-2.078, 1.348, 5.194], [-8.312, 4.517, 7.166], [0.018, 4.441, 7.183], [-8.386, 10.394, 7.196], [-4.124, 4.68, 7.323], [-2.163, 2.937, 7.343], [-6.241, 8.825, 7.329], [-2.001, 8.887, 7.308], [-10.408, 8.706, 7.382], [-8.253, 5.845, 9.202], [-0.184, 5.781, 9.205], [-8.518, 11.618, 9.301], [-4.036, 6.135, 9.414], [-6.269, 7.33, 9.504], [-1.894, 7.518, 9.534], [-10.526, 6.928, 9.614], [1.873, 7.166, 9.851], [-2.137, 4.224, 10.54], [-9.583, 9.928, 10.706], [-4.015, 9.903, 10.748], [0.112, 8.037, 11.951], [-5.385, 8.105, 11.977], [0.832, 5.127, 11.988], [-10.87, 8.11, 12.008], [-6.027, 11.081, 12.047], [-4.636, 5.129, 12.101], [-0.097, 3.307, 12.513], [-6.968, 9.237, 12.557], [-5.606, 3.321, 12.564], [-6.303, 6.256, 12.596], [-0.843, 6.272, 12.575], [-11.892, 6.288, 12.568], [-7.368, 4.416, 13.171], [-8.766, 10.332, 13.139], [-1.797, 4.433, 13.361], [-1.052, 1.508, 13.376], [-2.432, 7.411, 13.433], [-7.947, 7.399, 13.419], [1.954, 5.497, 13.851], [-2.946, 2.544, 13.866], [-9.121, 5.5, 13.882], [-3.586, 5.492, 13.927], [-4.309, 8.45, 13.92], [-9.845, 8.452, 13.896], [0.267, 6.631, 14.606], [-5.267, 6.642, 14.645], [-10.821, 6.64, 14.613], [-5.969, 9.546, 14.646], [-4.594, 3.626, 14.661], [0.937, 3.657, 14.635], [-7.125, 7.65, 15.309], [-1.588, 7.652, 15.321], [-0.211, 1.748, 15.278], [-8.266, 5.754, 15.982], [-2.732, 5.751, 16.005], [2.812, 5.761, 15.959], [-3.424, 8.666, 16.061], [-2.043, 2.775, 16.019], [-8.967, 8.674, 16.017], [-4.408, 6.846, 16.707], [1.13, 6.845, 16.655], [-9.944, 6.85, 16.66], [-5.136, 9.801, 16.692], [-3.762, 3.896, 16.705], [1.778, 3.903, 16.66], [-6.261, 7.902, 17.229], [-0.724, 7.904, 17.235], [0.658, 2.009, 17.196], [-5.444, 4.991, 17.515], [0.079, 5.0, 17.449], [-6.834, 10.899, 17.449], [-2.404, 8.992, 18.05], [-1.03, 3.107, 17.987], [-7.95, 9.005, 17.999], [-7.294, 6.052, 18.034], [-1.767, 6.056, 18.044], [3.78, 6.064, 17.995], [-4.124, 10.137, 18.666], [-2.752, 4.232, 18.683], [-9.675, 10.147, 18.62], [-3.446, 7.131, 18.733], [2.093, 7.152, 18.669], [-8.978, 7.143, 18.68], [-10.13, 5.254, 19.363], [-4.581, 5.23, 19.448], [0.946, 5.262, 19.347], [-7.095, 9.265, 20.045], [-5.714, 3.335, 20.128], [-0.197, 3.392, 20.038], [-6.41, 6.255, 20.166], [-0.872, 6.277, 20.127], [-11.956, 6.288, 20.087], [-7.432, 4.42, 20.778], [-1.874, 4.439, 20.795], [-8.792, 10.357, 20.689], [-8.139, 7.399, 20.728], [-2.633, 7.373, 20.807], [-1.214, 1.539, 20.717]]}, "structure_relaxed_in_r2scan": {"lattice_angstrom": [[4.156, 5.901, 0.0], [-12.467, 5.901, 0.0], [3.363, -1.799, 36.296]], "species": ["Nb", "Nb", "Nb", "Nb", "Nb", "Nb", "C", "C", "C", "C", "C", "C", "Nb", "Nb", "Nb", "Nb", "Nb", "Nb", "C", "C", "Al", "Nb", "Nb", "Nb", "Nb", "Nb", "As", "As", "As", "Al", "Al", "As", "As", "As", "In", "As", "In", "In", "In", "As", "Al", "Al", "Al", "As", "Al", "As", "As", "As", "As", "As", "As", "As", "In", "In", "In", "In", "Al", "As", "Al", "As", "Al", "As", "Al", "As", "As", "As", "As", "As", "In", "In", "In", "In", "Al", "As", "Al", "As", "Al", "As", "Al", "As", "As", "As", "As", "As", "In", "In", "In", "In", "Al", "As", "Al", "As", "Al", "As", "Al", "As", "As", "As", "As", "As", "In", "In", "In", "In", "Al", "Al", "Al", "Al", "As", "As", "As", "As", "In", "As", "As", "Nb", "Nb", "Nb", "Nb", "Nb", "Nb", "C", "C", "C", "C", "C", "C", "Nb", "Nb", "Nb", "Nb", "Nb", "Nb", "C", "C", "C", "C", "C", "C", "Nb", "Nb", "Nb", "Nb", "Nb", "Nb", "C", "C", "C", "Nb", "Nb", "Nb", "Nb", "Nb", "Nb", "C", "C", "C", "C", "C", "C", "Nb", "Nb", "Nb", "Nb", "Nb", "Nb", "C", "C", "C", "C", "C", "C", "Nb", "Nb", "Nb", "Nb", "Nb", "Nb", "C", "C", "C", "Nb", "Nb", "Nb", "Nb", "Nb", "Nb", "C", "C", "C", "C", "C", "C"], "cartesian_positions_angstrom": [[-1.514, 7.328, -15.104], [-0.14, 1.421, -15.048], [-7.071, 7.243, -14.916], [-6.334, 4.358, -14.859], [-0.732, 4.417, -14.906], [-7.743, 10.262, -14.81], [-2.549, 5.466, -14.326], [-1.829, 2.543, -14.277], [2.948, 5.464, -14.201], [-3.213, 8.399, -14.181], [-8.79, 8.365, -14.13], [-8.153, 5.41, -14.097], [-3.554, 3.63, -13.686], [1.868, 3.595, -13.628], [-5.109, 9.454, -13.527], [1.228, 6.53, -13.632], [-9.96, 6.448, -13.547], [-4.206, 6.598, -13.572], [-6.923, 10.494, -12.869], [0.062, 4.693, -12.882], [-1.638, 5.619, -12.513], [-2.047, 8.749, -12.423], [-0.912, 2.824, -12.376], [-8.585, 11.685, -12.23], [-8.069, 8.803, -12.208], [-7.358, 5.338, -12.096], [-5.95, 7.49, -11.811], [-11.0, 7.761, -11.522], [-3.531, 2.091, -11.486], [-4.621, 4.956, -11.291], [1.226, 5.235, -11.262], [-2.895, 6.838, -10.92], [-8.4, 10.51, -9.669], [-8.359, 4.854, -9.542], [-6.153, 9.012, -9.424], [0.073, 4.512, -9.239], [-2.064, 2.906, -9.369], [-10.314, 8.745, -9.165], [-2.282, 8.994, -9.251], [-4.198, 4.396, -8.964], [-8.323, 11.696, -7.361], [-8.267, 5.888, -7.3], [-0.018, 5.951, -7.241], [-6.259, 7.344, -7.35], [-4.201, 5.982, -7.172], [-2.037, 1.305, -7.298], [-10.391, 7.124, -7.185], [-2.123, 7.263, -7.27], [-8.311, 4.554, -5.194], [-4.156, 4.554, -5.194], [-8.311, 10.455, -5.194], [0.0, 4.554, -5.194], [-6.233, 8.852, -5.194], [-6.233, 2.951, -5.194], [2.078, 2.951, -5.194], [-2.078, 2.951, -5.194], [-8.311, 5.901, -3.117], [-6.233, 7.249, -3.117], [-4.156, 5.901, -3.117], [-2.078, 7.249, -3.117], [4.156, 5.901, -3.117], [-10.389, 7.249, -3.117], [0.0, 5.901, -3.117], [-2.078, 1.348, -3.117], [-8.311, 4.554, -1.039], [-4.156, 4.554, -1.039], [-8.311, 10.455, -1.039], [0.0, 4.554, -1.039], [-6.233, 8.852, -1.039], [-6.233, 2.951, -1.039], [2.078, 2.951, -1.039], [-2.078, 2.951, -1.039], [-8.311, 5.901, 1.039], [-6.233, 7.249, 1.039], [-4.156, 5.901, 1.039], [-2.078, 7.249, 1.039], [4.156, 5.901, 1.039], [-10.389, 7.249, 1.039], [0.0, 5.901, 1.039], [-2.078, 1.348, 1.039], [-8.311, 4.554, 3.117], [-4.156, 4.554, 3.117], [-8.311, 10.455, 3.117], [0.0, 4.554, 3.117], [-6.233, 8.852, 3.117], [-6.233, 2.951, 3.117], [2.078, 2.951, 3.117], [-2.078, 2.951, 3.117], [-8.311, 5.901, 5.194], [-6.233, 7.249, 5.194], [-4.156, 5.901, 5.194], [-2.078, 7.249, 5.194], [4.156, 5.901, 5.194], [-10.389, 7.249, 5.194], [0.0, 5.901, 5.194], [-2.078, 1.348, 5.194], [-8.302, 4.513, 7.17], [0.01, 4.442, 7.196], [-8.384, 10.383, 7.2], [-4.122, 4.707, 7.329], [-2.179, 2.932, 7.334], [-6.234, 8.828, 7.335], [-1.981, 8.903, 7.298], [-10.415, 8.7, 7.395], [-8.235, 5.838, 9.221], [-0.164, 5.858, 9.192], [-8.553, 11.636, 9.306], [-3.998, 6.175, 9.437], [-6.27, 7.332, 9.493], [-1.883, 7.555, 9.519], [-10.517, 6.906, 9.59], [1.895, 7.255, 9.755], [-2.134, 4.239, 10.536], [-9.571, 9.931, 10.72], [-4.003, 9.88, 10.749], [0.099, 8.03, 11.92], [-5.385, 8.095, 11.967], [0.799, 5.103, 12.018], [-10.883, 8.092, 11.997], [-6.034, 11.088, 12.052], [-4.646, 5.126, 12.096], [-0.097, 3.314, 12.57], [-6.96, 9.243, 12.595], [-5.595, 3.313, 12.573], [-6.306, 6.26, 12.598], [-0.826, 6.279, 12.599], [-11.9, 6.288, 12.553], [-7.361, 4.41, 13.2], [-8.762, 10.333, 13.161], [-1.818, 4.416, 13.359], [-1.061, 1.5, 13.365], [-2.45, 7.393, 13.4], [-7.966, 7.39, 13.385], [1.948, 5.484, 13.869], [-2.958, 2.52, 13.874], [-9.125, 5.489, 13.888], [-3.597, 5.48, 13.928], [-4.312, 8.438, 13.929], [-9.853, 8.445, 13.89], [0.255, 6.612, 14.597], [-5.272, 6.628, 14.627], [-10.82, 6.63, 14.598], [-5.963, 9.535, 14.621], [-4.602, 3.611, 14.632], [0.945, 3.636, 14.621], [-7.14, 7.648, 15.28], [-1.601, 7.64, 15.302], [-0.219, 1.735, 15.269], [-8.284, 5.738, 15.951], [-2.76, 5.734, 16.0], [2.794, 5.751, 15.935], [-3.443, 8.651, 16.041], [-2.062, 2.763, 16.024], [-8.978, 8.662, 16.008], [-4.421, 6.833, 16.696], [1.115, 6.837, 16.64], [-9.948, 6.842, 16.642], [-5.137, 9.79, 16.676], [-3.775, 3.881, 16.694], [1.77, 3.897, 16.644], [-6.265, 7.892, 17.203], [-0.734, 7.895, 17.211], [0.65, 2.004, 17.176], [-5.442, 4.978, 17.505], [0.082, 4.992, 17.455], [-6.822, 10.896, 17.445], [-2.396, 8.988, 18.039], [-1.027, 3.116, 17.971], [-7.945, 9.005, 17.984], [-7.284, 6.043, 18.013], [-1.767, 6.053, 18.033], [3.796, 6.064, 17.967], [-4.095, 10.138, 18.635], [-2.74, 4.232, 18.669], [-9.641, 10.158, 18.576], [-3.439, 7.129, 18.714], [2.12, 7.159, 18.631], [-8.95, 7.136, 18.655], [-10.111, 5.245, 19.338], [-4.571, 5.229, 19.426], [0.959, 5.263, 19.329], [-7.088, 9.253, 20.024], [-5.705, 3.333, 20.125], [-0.212, 3.39, 20.04], [-6.395, 6.253, 20.145], [-0.88, 6.278, 20.121], [-11.939, 6.275, 20.066], [-7.408, 4.429, 20.763], [-1.885, 4.433, 20.777], [-8.778, 10.363, 20.665], [-8.124, 7.403, 20.698], [-2.62, 7.373, 20.808], [-1.199, 1.517, 20.691]]}}, {"contact_face": "(20-1)", "contact_strains_percent": [3.7, -4.9], "area_angstrom2": 98.1, "formula": "C40Al21As47In23Nb55", "electron_barrier_eV": 0.58, "hole_barrier_eV": 0.78, "interface_energy_J_per_m2": 1.55, "k_mesh": [4, 2, 1], "largest_force_eV_per_angstrom": 0.049, "relaxation_settled": true, "thickest_mixed_layer_angstrom": 0.2, "contact_atoms": 95, "contact_atoms_over_3.6_angstrom_from_the_semiconductors": 59, "structure_from_the_learned_potential": {"lattice_angstrom": [[4.156, 5.901, 0.0], [-12.467, 5.901, 0.0], [4.756, -1.104, 35.999]], "species": ["Nb", "Nb", "Nb", "Nb", "Nb", "Nb", "C", "C", "C", "C", "Nb", "Nb", "Nb", "Nb", "Nb", "Nb", "C", "C", "C", "C", "C", "C", "Nb", "Nb", "Nb", "Nb", "Nb", "Nb", "Al", "As", "As", "Nb", "As", "As", "As", "As", "In", "In", "As", "In", "In", "Al", "Al", "Al", "Al", "As", "As", "As", "As", "As", "As", "As", "As", "In", "In", "In", "In", "Al", "As", "Al", "As", "Al", "As", "Al", "As", "As", "As", "As", "As", "In", "In", "In", "In", "Al", "As", "Al", "As", "Al", "As", "Al", "As", "As", "As", "As", "As", "In", "In", "In", "In", "Al", "As", "Al", "As", "Al", "As", "Al", "As", "As", "As", "In", "As", "As", "In", "In", "In", "As", "Al", "Al", "As", "Al", "Al", "As", "As", "As", "In", "As", "In", "As", "In", "As", "Nb", "Nb", "Nb", "Nb", "Nb", "Nb", "C", "C", "C", "C", "Nb", "Nb", "Nb", "Nb", "Nb", "Nb", "C", "C", "C", "C", "C", "C", "Nb", "Nb", "Nb", "Nb", "Nb", "Nb", "C", "C", "C", "C", "Nb", "Nb", "Nb", "Nb", "Nb", "Nb", "C", "C", "C", "C", "C", "C", "Nb", "Nb", "Nb", "Nb", "Nb", "Nb", "C", "C", "C", "C", "Nb", "Nb", "Nb", "Nb", "Nb", "Nb", "C", "C", "C", "C", "C", "C"], "cartesian_positions_angstrom": [[-11.933, 6.596, -15.001], [-0.175, 3.715, -14.998], [-5.71, 3.619, -14.977], [-6.414, 6.647, -14.958], [-7.105, 9.581, -14.883], [-0.901, 6.62, -14.836], [0.92, 5.551, -14.231], [-10.19, 5.573, -14.199], [-5.312, 8.481, -14.204], [-3.934, 2.65, -14.199], [-8.35, 4.504, -13.676], [-2.122, 1.585, -13.646], [2.783, 4.58, -13.624], [-2.808, 4.514, -13.568], [-9.051, 7.465, -13.536], [-3.481, 7.54, -13.461], [-0.406, 0.445, -12.884], [-8.058, 9.326, -12.852], [-1.166, 3.431, -12.865], [-1.717, 6.354, -12.83], [-7.34, 6.318, -12.782], [-6.657, 3.407, -12.796], [-6.356, 8.158, -12.401], [0.49, 2.261, -12.405], [-0.0, 5.192, -12.328], [-7.062, 11.145, -12.305], [-0.746, 8.208, -12.327], [-5.624, 5.172, -12.144], [-8.45, 5.53, -11.167], [1.285, 7.038, -11.106], [-10.062, 7.282, -10.976], [-2.582, 5.824, -10.924], [-4.541, 7.308, -10.935], [-0.216, 4.538, -9.576], [-8.237, 10.717, -9.545], [-4.246, 4.424, -9.418], [-2.008, 8.423, -9.584], [-6.143, 9.105, -9.354], [-7.97, 4.468, -9.081], [-2.138, 2.783, -9.207], [-10.303, 9.176, -9.161], [-4.219, 5.86, -7.303], [-0.066, 5.819, -7.32], [-8.254, 11.794, -7.311], [-8.238, 5.996, -7.198], [-6.198, 7.347, -7.348], [-2.104, 7.17, -7.271], [-10.37, 7.31, -7.284], [-2.105, 1.214, -7.175], [-8.311, 4.554, -5.194], [-4.156, 4.554, -5.194], [-8.311, 10.455, -5.194], [0.0, 4.554, -5.194], [-6.233, 8.852, -5.194], [-6.233, 2.951, -5.194], [2.078, 2.951, -5.194], [-2.078, 2.951, -5.194], [-8.311, 5.901, -3.117], [-6.233, 7.249, -3.117], [-4.156, 5.901, -3.117], [-2.078, 7.249, -3.117], [4.156, 5.901, -3.117], [-10.389, 7.249, -3.117], [0.0, 5.901, -3.117], [-2.078, 1.348, -3.117], [-8.311, 4.554, -1.039], [-4.156, 4.554, -1.039], [-8.311, 10.455, -1.039], [0.0, 4.554, -1.039], [-6.233, 8.852, -1.039], [-6.233, 2.951, -1.039], [2.078, 2.951, -1.039], [-2.078, 2.951, -1.039], [-8.311, 5.901, 1.039], [-6.233, 7.249, 1.039], [-4.156, 5.901, 1.039], [-2.078, 7.249, 1.039], [4.156, 5.901, 1.039], [-10.389, 7.249, 1.039], [0.0, 5.901, 1.039], [-2.078, 1.348, 1.039], [-8.311, 4.554, 3.117], [-4.156, 4.554, 3.117], [-8.311, 10.455, 3.117], [0.0, 4.554, 3.117], [-6.233, 8.852, 3.117], [-6.233, 2.951, 3.117], [2.078, 2.951, 3.117], [-2.078, 2.951, 3.117], [-8.311, 5.901, 5.194], [-6.233, 7.249, 5.194], [-4.156, 5.901, 5.194], [-2.078, 7.249, 5.194], [4.156, 5.901, 5.194], [-10.389, 7.249, 5.194], [0.0, 5.901, 5.194], [-2.078, 1.348, 5.194], [-8.276, 4.424, 7.162], [-4.111, 4.505, 7.268], [2.026, 3.117, 7.084], [-0.054, 4.608, 7.294], [-8.357, 10.51, 7.329], [-6.305, 8.899, 7.231], [-2.002, 8.772, 7.337], [-2.041, 2.86, 7.434], [-10.485, 7.202, 8.904], [-8.435, 5.863, 9.087], [-4.205, 5.9, 9.274], [-6.349, 7.19, 9.218], [0.18, 5.902, 9.386], [-8.407, 11.91, 9.41], [-2.009, 7.149, 9.458], [-2.078, 1.524, 9.774], [-9.088, 4.792, 11.164], [-10.77, 8.097, 11.245], [-4.504, 4.84, 11.482], [-5.839, 8.12, 11.554], [0.715, 4.754, 11.573], [-1.263, 8.265, 11.759], [-8.089, 11.644, 12.077], [2.024, 6.734, 12.925], [-3.503, 6.641, 13.081], [-2.731, 3.758, 13.113], [-8.869, 6.663, 13.114], [-9.604, 9.734, 13.101], [-3.886, 9.601, 13.164], [-1.048, 2.615, 13.534], [-7.902, 8.536, 13.528], [-1.768, 5.606, 13.599], [-7.201, 5.62, 13.688], [-0.005, 4.485, 14.109], [-6.203, 7.475, 14.326], [0.669, 1.598, 14.326], [-6.924, 10.338, 14.339], [-5.522, 4.595, 14.426], [-0.718, 7.372, 14.422], [1.079, 6.372, 14.873], [-9.966, 6.374, 14.899], [-3.747, 3.423, 14.94], [1.778, 3.406, 14.92], [-5.106, 9.359, 14.94], [-4.402, 6.372, 14.988], [-2.026, 2.241, 15.614], [-2.685, 5.309, 15.676], [-8.942, 8.268, 15.649], [-8.239, 5.238, 15.691], [2.812, 5.276, 15.716], [-3.388, 8.234, 15.799], [-1.58, 7.157, 16.349], [-7.799, 10.118, 16.271], [-0.195, 1.283, 16.277], [-6.41, 4.241, 16.354], [-4.59, 3.173, 16.914], [-10.842, 6.132, 16.871], [0.905, 3.118, 17.018], [-5.313, 6.079, 17.06], [0.213, 6.173, 17.053], [-6.013, 9.139, 17.048], [-3.594, 5.021, 17.702], [-9.838, 7.986, 17.668], [-4.268, 7.979, 17.723], [1.96, 5.013, 17.682], [-2.878, 2.045, 17.704], [-9.127, 5.015, 17.717], [-2.512, 6.795, 18.338], [-8.744, 9.76, 18.291], [-7.368, 3.993, 18.342], [-1.132, 1.028, 18.304], [-1.851, 3.911, 18.464], [-8.089, 6.879, 18.436], [-6.257, 5.826, 19.03], [-0.031, 2.853, 19.029], [-0.718, 5.822, 19.054], [-6.954, 8.788, 19.028], [-5.15, 7.717, 19.635], [1.095, 4.769, 19.617], [0.384, 7.645, 19.792], [-5.866, 10.629, 19.772], [-4.481, 4.837, 19.804], [-10.714, 7.788, 19.775], [-4.126, 9.586, 20.408], [2.12, 6.624, 20.414], [-8.955, 6.625, 20.361], [-2.722, 3.662, 20.396], [-3.399, 6.602, 20.43], [-9.643, 9.565, 20.423]]}, "structure_relaxed_in_r2scan": {"lattice_angstrom": [[4.156, 5.901, 0.0], [-12.467, 5.901, 0.0], [4.685, -1.088, 36.0]], "species": ["Nb", "Nb", "Nb", "Nb", "Nb", "Nb", "C", "C", "C", "C", "Nb", "Nb", "Nb", "Nb", "Nb", "Nb", "C", "C", "C", "C", "C", "C", "Nb", "Nb", "Nb", "Nb", "Nb", "Nb", "Al", "As", "As", "Nb", "As", "As", "As", "As", "In", "In", "As", "In", "In", "Al", "Al", "Al", "Al", "As", "As", "As", "As", "As", "As", "As", "As", "In", "In", "In", "In", "Al", "As", "Al", "As", "Al", "As", "Al", "As", "As", "As", "As", "As", "In", "In", "In", "In", "Al", "As", "Al", "As", "Al", "As", "Al", "As", "As", "As", "As", "As", "In", "In", "In", "In", "Al", "As", "Al", "As", "Al", "As", "Al", "As", "As", "As", "In", "As", "As", "In", "In", "In", "As", "Al", "Al", "As", "Al", "Al", "As", "As", "As", "In", "As", "In", "As", "In", "As", "Nb", "Nb", "Nb", "Nb", "Nb", "Nb", "C", "C", "C", "C", "Nb", "Nb", "Nb", "Nb", "Nb", "Nb", "C", "C", "C", "C", "C", "C", "Nb", "Nb", "Nb", "Nb", "Nb", "Nb", "C", "C", "C", "C", "Nb", "Nb", "Nb", "Nb", "Nb", "Nb", "C", "C", "C", "C", "C", "C", "Nb", "Nb", "Nb", "Nb", "Nb", "Nb", "C", "C", "C", "C", "Nb", "Nb", "Nb", "Nb", "Nb", "Nb", "C", "C", "C", "C", "C", "C"], "cartesian_positions_angstrom": [[-11.908, 6.58, -14.98], [-0.145, 3.722, -14.984], [-5.672, 3.597, -14.962], [-6.372, 6.642, -14.952], [-7.075, 9.553, -14.864], [-0.87, 6.608, -14.797], [0.955, 5.544, -14.241], [-10.156, 5.546, -14.193], [-5.28, 8.473, -14.193], [-3.894, 2.628, -14.203], [-8.307, 4.485, -13.658], [-2.087, 1.565, -13.64], [2.806, 4.547, -13.605], [-2.779, 4.492, -13.552], [-9.051, 7.456, -13.539], [-3.448, 7.511, -13.451], [-0.338, 0.433, -12.901], [-8.004, 9.313, -12.877], [-1.103, 3.414, -12.878], [-1.663, 6.353, -12.816], [-7.318, 6.319, -12.791], [-6.604, 3.392, -12.837], [-6.332, 8.139, -12.368], [0.578, 2.261, -12.421], [0.036, 5.173, -12.323], [-7.02, 11.122, -12.28], [-0.701, 8.233, -12.286], [-5.618, 5.16, -12.164], [-8.388, 5.521, -11.107], [1.375, 6.996, -11.1], [-9.995, 7.259, -10.968], [-2.61, 5.805, -10.948], [-4.518, 7.287, -10.94], [-0.283, 4.562, -9.555], [-8.335, 10.848, -9.526], [-4.28, 4.396, -9.411], [-2.065, 8.396, -9.544], [-6.28, 9.171, -9.453], [-8.058, 4.404, -9.017], [-2.178, 2.778, -9.198], [-10.338, 9.215, -9.227], [-4.256, 5.872, -7.319], [-0.089, 5.812, -7.318], [-8.255, 11.821, -7.287], [-8.243, 6.004, -7.202], [-6.226, 7.386, -7.386], [-2.124, 7.158, -7.229], [-10.37, 7.342, -7.309], [-2.125, 1.209, -7.156], [-8.311, 4.554, -5.194], [-4.156, 4.554, -5.194], [-8.311, 10.455, -5.194], [0.0, 4.554, -5.194], [-6.233, 8.852, -5.194], [-6.233, 2.951, -5.194], [2.078, 2.951, -5.194], [-2.078, 2.951, -5.194], [-8.311, 5.901, -3.117], [-6.233, 7.249, -3.117], [-4.156, 5.901, -3.117], [-2.078, 7.249, -3.117], [4.156, 5.901, -3.117], [-10.389, 7.249, -3.117], [0.0, 5.901, -3.117], [-2.078, 1.348, -3.117], [-8.311, 4.554, -1.039], [-4.156, 4.554, -1.039], [-8.311, 10.455, -1.039], [0.0, 4.554, -1.039], [-6.233, 8.852, -1.039], [-6.233, 2.951, -1.039], [2.078, 2.951, -1.039], [-2.078, 2.951, -1.039], [-8.311, 5.901, 1.039], [-6.233, 7.249, 1.039], [-4.156, 5.901, 1.039], [-2.078, 7.249, 1.039], [4.156, 5.901, 1.039], [-10.389, 7.249, 1.039], [0.0, 5.901, 1.039], [-2.078, 1.348, 1.039], [-8.311, 4.554, 3.117], [-4.156, 4.554, 3.117], [-8.311, 10.455, 3.117], [0.0, 4.554, 3.117], [-6.233, 8.852, 3.117], [-6.233, 2.951, 3.117], [2.078, 2.951, 3.117], [-2.078, 2.951, 3.117], [-8.311, 5.901, 5.194], [-6.233, 7.249, 5.194], [-4.156, 5.901, 5.194], [-2.078, 7.249, 5.194], [4.156, 5.901, 5.194], [-10.389, 7.249, 5.194], [0.0, 5.901, 5.194], [-2.078, 1.348, 5.194], [-8.261, 4.422, 7.168], [-4.083, 4.486, 7.218], [2.036, 3.119, 7.084], [-0.051, 4.6, 7.286], [-8.339, 10.504, 7.327], [-6.286, 8.895, 7.238], [-1.984, 8.765, 7.348], [-2.024, 2.839, 7.437], [-10.473, 7.171, 8.87], [-8.426, 5.832, 9.132], [-4.161, 5.899, 9.211], [-6.323, 7.152, 9.186], [0.18, 5.901, 9.388], [-8.387, 11.912, 9.424], [-1.969, 7.169, 9.47], [-2.064, 1.502, 9.767], [-9.213, 4.838, 11.204], [-10.672, 8.065, 11.221], [-4.425, 4.887, 11.405], [-5.678, 8.014, 11.505], [0.732, 4.762, 11.599], [-1.292, 8.353, 11.778], [-8.122, 11.655, 12.123], [1.982, 6.742, 12.941], [-3.531, 6.664, 13.096], [-2.759, 3.766, 13.13], [-8.838, 6.672, 13.129], [-9.618, 9.736, 13.097], [-3.864, 9.557, 13.15], [-1.079, 2.639, 13.587], [-7.929, 8.534, 13.574], [-1.797, 5.611, 13.639], [-7.202, 5.609, 13.724], [-0.013, 4.498, 14.135], [-6.203, 7.487, 14.346], [0.649, 1.599, 14.312], [-6.932, 10.348, 14.335], [-5.531, 4.604, 14.448], [-0.748, 7.373, 14.428], [1.053, 6.381, 14.896], [-9.964, 6.383, 14.906], [-3.753, 3.423, 14.959], [1.77, 3.413, 14.916], [-5.107, 9.37, 14.929], [-4.417, 6.374, 15.024], [-2.037, 2.218, 15.609], [-2.692, 5.326, 15.687], [-8.945, 8.31, 15.636], [-8.234, 5.227, 15.672], [2.826, 5.296, 15.728], [-3.389, 8.248, 15.816], [-1.59, 7.167, 16.377], [-7.801, 10.143, 16.301], [-0.188, 1.3, 16.288], [-6.413, 4.249, 16.385], [-4.58, 3.182, 16.921], [-10.825, 6.14, 16.858], [0.906, 3.109, 17.017], [-5.317, 6.067, 17.089], [0.209, 6.187, 17.057], [-6.012, 9.154, 17.06], [-3.598, 5.024, 17.728], [-9.838, 7.999, 17.667], [-4.282, 7.985, 17.735], [1.954, 5.023, 17.678], [-2.895, 2.053, 17.725], [-9.138, 5.026, 17.716], [-2.535, 6.789, 18.35], [-8.76, 9.752, 18.286], [-7.398, 4.017, 18.356], [-1.146, 1.051, 18.305], [-1.871, 3.916, 18.512], [-8.107, 6.891, 18.488], [-6.282, 5.825, 19.056], [-0.048, 2.854, 19.019], [-0.737, 5.825, 19.07], [-6.969, 8.793, 19.022], [-5.173, 7.725, 19.628], [1.077, 4.765, 19.597], [0.364, 7.626, 19.811], [-5.894, 10.615, 19.78], [-4.51, 4.848, 19.827], [-10.749, 7.799, 19.801], [-4.16, 9.583, 20.422], [2.098, 6.618, 20.414], [-8.99, 6.626, 20.375], [-2.757, 3.653, 20.416], [-3.427, 6.599, 20.427], [-9.675, 9.559, 20.414]]}}], "notes_on_the_results": {"notes": ["the search could add or remove atoms at the chemical potentials given, as if from a reservoir, and the interface energy includes what that gained; had the two crystals been their only source, with pure elements left over or the alloy's proportions shifted, the same cells would give 2.02 J/m², or less if those elements reacted in turn"]}, "run_times": ["structure search with the learned potential PET-MAD, 2 runs (186 to 193 atoms): 1,240 to 1,248 s each on 16 vCPUs (AMD EPYC).", "r²SCAN relaxation in our DFT code, 2 runs (186 to 193 atoms): 282 to 643 s each on 16 vCPUs (AMD EPYC, Intel Xeon).", "r²SCAN single point in our DFT code (193 atoms): 399 s on 60 vCPUs (AMD EPYC).", "r²SCAN single point in our DFT code (186 atoms): 252 s on 16 vCPUs (AMD EPYC)."]}